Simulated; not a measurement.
{"formula": "Ba3Pd7Cu2", "space_group": "R-3m", "property": "optical response and colour of a metal", "method": {"name": "r²SCAN", "program": "dft", "known_error": "In our tests on 21 metals, its reflectance near 633 nm missed the measured one by 4 percentage points in the median, but by 19 to 28 in copper, TiN and AuAl₂, and in an earlier test by 38 in VN."}, "notes": ["The spectrum is that of independent particles, without local fields or spin–orbit coupling. The free electrons' damping isn't calculated, but taken as 0.1 eV. The transitions between bands are smeared by 0.1 eV, and their lifetimes, which would smooth peaks and dips, are left out.", "A reflectance is a flat surface's at normal incidence, and the colour is that of its mirror reflection in daylight. They and ε are means over polarisations. The film is free-standing and has that mean ε, and the sunlight is AM1.5G. The sphere is far smaller than the wavelength, and a value for a range is a mean over photon energy.", "The lowest plasmon is taken as the first energy at which ε₁ rises through zero with an ε₂ under 2, or under 5 if that zero is sharp. The strongest peak of energy loss can lie far higher. Over 8 eV ε₁ often grazes zero, so the plasmon can be many eV wide, and another zero could have counted. Its energy hasn't been tested against measurement."], "values": {"unscreened_plasma_energy_of_free_electrons_eV": 1.83, "least_unscreened_plasma_energy_over_polarisations_eV": 1.58, "polarisation_of_plasmon_and_onset": "across c", "lowest_plasmon_eV": 21.13, "interband_onset_eV": null, "reflectance_percent": {"450 nm": 53, "550 nm": 52, "633 nm": 54, "650 nm": 54}, "permittivity_at_633_nm": {"ε1": 3.0, "ε2": 22}, "interband_ε2": {"0.5 eV": 18, "0.75 eV": 12, "1 eV": 18, "1.25 eV": 22, "1.5 eV": 32, "2 eV": 22, "3 eV": 12, "5 eV": 6.5}, "colour_CIELAB": {"L*": 78, "a*": 0, "b*": 0, "C*": 0}, "sunlight_absorbed_by_an_opaque_piece_percent": 48, "daylight_through_a_10_nm_film_percent": 22, "width_of_hyperbolic_range_eV": 0.0, "absorption_of_a_small_sphere_in_water_um2_per_um3": {"400 to 700 nm": 15, "700 to 1350 nm": 3.2}, "mean_interband_ε2_from_800_to_2500_nm": 20}, "structure": {"cell": {"a": 5.614, "c": 26.134}, "sites": [["Ba", "3a", 0, 0, 0], ["Ba", "6c", 0, 0, 0.1391], ["Pd", "3b", 0, 0, 0.5], ["Pd", "18h", 0.1664, 0.8336, 0.411], ["Cu", "6c", 0, 0, 0.3329]], "relaxed_in": "r²SCAN", "starting_structure": "a calculated one from the Alexandria database"}, "ground_state": {"method": "r²SCAN", "program": "dft", "energy_above_hull_meV_per_atom": 0, "magnetic_order": "none"}, "notes_on_the_results": {"notes": ["The free electrons' plasma energy is 1.83 eV (1.9 across c and 1.6 along c). The plasmon is given for light polarised across c, where the crystal conducts best. That polarisation's ε₁ first rises through zero at 0.26 eV, but with an ε₂ of 47 that is too damped to count as a plasmon. The lowest zero that is sharp, or has little loss, is the plasmon at 21.13 eV. By axis, the lowest plasmons are: none under 8 eV (a zero at 0.26 eV is too damped) across c and 7.69 eV (a zero at 0.22 eV is too damped) along c.", "Up to 8 eV, the mean ε₂ of the transitions between bands has a local peak of 32 at 1.5 eV. For light polarised across c, the ε₂ of the transitions between bands is already over 1 at 0.3 eV, the lowest energy that is looked at, so no onset is given. A clear window, in which it stays under 1 just above the plasmon, is looked for only where the plasmon lies under 5 eV.", "At 633 nm, by axis, ε is 6.5 + 20i across c and −3.9 + 27i along c. Depending on the polarisation, it reflects 50% across c and 61% along c, a contrast of 11 points.", "The absorption of a small sphere of it in water has no strong, clear peak between 0.5 and 5 eV, but rises to 79 μm² per μm³ by 5 eV. The sphere's plasmon needs ε₁ near −3.5 and a small ε₂.", "From 1.79 eV to 2.70 eV, ε₁ is negative for one polarisation and positive for another, and that is the widest of several such stretches. But to count as hyperbolic it has to be larger in size than ε₂ in both, and no such range is 0.05 eV wide. Within that stretch it comes nearest at 2.34 eV, where ε is 3.9 + 20i across c and −3.9 + 20i along c."]}, "run_times": {"this_property": ["r²SCAN single point with independent-particle optics (12 atoms, 256 k-points, 217 bands, k·p interpolation between the k-points): 2.4 min on 4 vCPUs (AMD EPYC)."]}}